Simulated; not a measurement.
{"material": "amorphous HfO₂ on monolayer MoTe₂", "family": "amorphous insulators on monolayer channels", "design": {"channel": "MoTe2", "host": "Hf", "guest": null, "share": 0.3, "nitrogen": 0}, "what": "one periodic stack of amorphous HfO₂ and monolayer MoTe₂, with two interfaces", "formula": "Hf45Mo12H8O94Te24", "method": "A stack is periodic, with one perfect trigonal prismatic sheet of 12 formula units between the two faces of a film of the insulator. The film was melted and quenched alone by the learned potential PET-MAD, with every mass set to 25 u, and four hydrogens on each face, which extra anions balance (two H₂O in an oxide). Restraints kept it within 21 Å, the anions apart, and each hydrogen on an anion near its face. That potential, with D3's dispersion, laid the sheet on the film and set the stack's height. Then r²SCAN+rVV10 relaxed its atoms for up to about eight steps at Γ, and r²SCAN at one other k-point lined up the sheet and the film's middle by the potentials at their atoms. The insulator's edges are medians over 6 cells of the glass alone, which PET-MAD quenched and r²SCAN relaxed. They are from PBE0 with 1/ε∞ of exact exchange, in one snapshot of PET-MAD's zero-point and 300 K vibrations. The sheet is cut from the 2H crystal, as r²SCAN+rVV10 relaxes that. Its edges are the free sheet's in HSE06, each moved as spin–orbit coupling moves r²SCAN's. The code is our DFT code, but for the crystal, the spin–orbit shifts and the glass's ε∞, which are VASP's.", "check_against_measurements": {"summary": "This method failed its check, against 20 barriers for holes by photoemission on MoS₂ and WS₂ of one or more layers. A change of insulator was 1.31 eV off (root mean square), where 0.5 was allowed and predicting no change gives 1.28. The values were 1.0 eV off, and the worst, one each of TiO₂ and ZnO, 2.5 eV. Three changes of channel on silica were 0.95 eV off, against 0.57. Six conduction edges by internal photoemission were from 0.4 eV too low to 1.4 eV too high. These figures are from before hydrogen was tethered to the anions in the melt. The channel's gap, which the barrier for electrons subtracts, is unchecked, as are the density, the permittivity and the bonds.", "properties": {}}, "caveats": ["The barriers rest on the dipoles of the film's faces, which the potential and the assumed amount of hydrogen set, and the standard errors leave that out. The potential feels no long-range field, and nothing keeps a film unpolarised. So a stack's barriers are for the film's middle, between faces whose own can differ by 2 eV. An insulator that is grown on a sheet may meet it quite differently, and its screening of the sheet's gap isn't included.", "A stack has a gap if r²SCAN gives it over 0.3 eV at its one k-point. The others are averaged in, and the mean is unsound if they are the majority.", "By our own rule, a cell is partly crystallised if its cations' strongest Bragg peak is over half a perfect crystal's. Glassy ones have 0.15 to 0.4 of it, and some lie between.", "The hybrid's gaps of these glasses can miss those of real films by about 2 eV either way. Silica's is 9.9 eV against a measured 8.9 (Afanas'ev and Stesmans, 2000).", "The quick quench leaves defects in some films, such as molecules of water, or silicon with under four anions."], "this_stack": {"electron_barrier_ev": 1.689, "hole_barrier_ev": 3.17, "r2scan_gap_at_one_k_point_ev": 1.499}, "mean_of_all_stacks": {"electron_barrier_ev": 1.716, "hole_barrier_ev": 3.143, "percent_with_a_gap": 100.0}, "partly_crystallised": false, "strongest_bragg_peak_of_the_cations": 0.264, "closest_pair_across_without_hydrogen": {"atoms": "Te–O", "angstrom": 3.05}, "hydrogens_on_no_anion": 0, "quench_ps": 14.4, "structure_from_learned_potential": {"lattice_angstrom": [[12.271, 0.0, 0.0], [-6.135, 10.627, 0.0], [0.0, 0.0, 26.101]], "sites_fractional": [["Mo", 0.1399, 0.6417, 0.0726], ["Te", 0.8061, 0.3085, 0.003], ["Te", 0.8075, 0.3093, 0.1407], ["Mo", 0.307, 0.9778, 0.0735], ["Te", 0.975, 0.6429, 0.0034], ["Te", 0.9737, 0.642, 0.1414], ["Mo", 0.1403, 0.143, 0.0723], ["Te", 0.8079, 0.809, 0.0033], ["Te", 0.8042, 0.8061, 0.1393], ["Mo", 0.308, 0.4774, 0.0709], ["Te", 0.974, 0.1423, 0.003], ["Te", 0.9731, 0.1436, 0.1403], ["Mo", 0.474, 0.8082, 0.072], ["Te", 0.1404, 0.4769, 0.0027], ["Te", 0.1401, 0.4734, 0.14], ["Mo", 0.4749, 0.3104, 0.0718], ["Te", 0.1412, 0.9763, 0.004], ["Te", 0.1391, 0.9767, 0.1419], ["Mo", 0.639, 0.6411, 0.0709], ["Te", 0.3073, 0.3091, 0.003], ["Te", 0.3084, 0.3116, 0.1398], ["Mo", 0.8064, 0.9756, 0.0717], ["Te", 0.474, 0.6431, 0.0022], ["Te", 0.4737, 0.6413, 0.1405], ["Mo", 0.6402, 0.1424, 0.0723], ["Te", 0.306, 0.8107, 0.0053], ["Te", 0.3078, 0.8093, 0.1411], ["Mo", 0.8079, 0.4762, 0.0718], ["Te", 0.4732, 0.1419, 0.0039], ["Te", 0.4748, 0.145, 0.1415], ["Mo", 0.9745, 0.8091, 0.0724], ["Te", 0.6411, 0.4754, 0.0025], ["Te", 0.6415, 0.4769, 0.1403], ["Mo", 0.9733, 0.3093, 0.0712], ["Te", 0.6396, 0.9754, 0.0032], ["Te", 0.6392, 0.9743, 0.1404], ["Hf", 0.7279, 0.6006, 0.3626], ["Hf", 0.4221, 0.743, 0.8214], ["O", 0.0957, 0.2828, 0.5327], ["O", 0.2291, 0.9416, 0.7161], ["O", 0.885, 0.4148, 0.6811], ["O", 0.9452, 0.064, 0.314], ["Hf", 0.2858, 0.4018, 0.4387], ["O", 0.6403, 0.0144, 0.488], ["O", 0.9315, 0.951, 0.2326], ["O", 0.3073, 0.2887, 0.6506], ["Hf", 0.929, 0.0205, 0.6899], ["O", 0.7225, 0.8945, 0.6834], ["O", 0.0659, 0.1633, 0.7286], ["O", 0.6227, 0.1364, 0.3999], ["O", 0.0476, 0.5229, 0.7765], ["O", 0.7116, 0.9858, 0.3388], ["O", 0.3429, 0.3455, 0.5048], ["Hf", 0.7168, 0.5211, 0.5754], ["Hf", 0.699, 0.3047, 0.6778], ["O", 0.0457, 0.9989, 0.6403], ["O", 0.3678, 0.963, 0.5987], ["O", 0.2526, 0.7102, 0.704], ["Hf", 0.3797, 0.8714, 0.3488], ["Hf", 0.9426, 0.6397, 0.4766], ["Hf", 0.7958, 0.6405, 0.7094], ["O", 0.6854, 0.1603, 0.7183], ["O", 0.5208, 0.8951, 0.4058], ["Hf", 0.2286, 0.5287, 0.3133], ["O", 0.5984, 0.7254, 0.549], ["Hf", 0.7102, 0.0263, 0.4154], ["O", 0.3033, 0.591, 0.786], ["O", 0.1041, 0.8417, 0.6035], ["O", 0.9032, 0.065, 0.4175], ["O", 0.6975, 0.2966, 0.3187], ["O", 0.2783, 0.9703, 0.4944], ["O", 0.2192, 0.192, 0.2475], ["Hf", 0.2426, 0.2834, 0.5775], ["O", 0.4378, 0.5817, 0.4646], ["O", 0.3094, 0.7419, 0.4165], ["Hf", 0.0335, 0.137, 0.4825], ["O", 0.8712, 0.1077, 0.5299], ["O", 0.4625, 0.7032, 0.6424], ["O", 0.1475, 0.9462, 0.3149], ["O", 0.3866, 0.8744, 0.7979], ["Hf", 0.7245, 0.9201, 0.5265], ["O", 0.3805, 0.716, 0.8944], ["O", 0.0998, 0.2607, 0.6274], ["O", 0.4242, 0.1944, 0.4327], ["O", 0.134, 0.0964, 0.543], ["O", 0.1629, 0.1593, 0.346], ["O", 0.4798, 0.357, 0.2551], ["O", 0.5927, 0.672, 0.3711], ["O", 0.7822, 0.6668, 0.6276], ["O", 0.3944, 0.1972, 0.3337], ["Hf", 0.2437, 0.0734, 0.386], ["Hf", 0.0128, 0.2152, 0.3591], ["O", 0.1951, 0.1423, 0.4487], ["O", 0.0967, 0.282, 0.4271], ["Hf", 0.8724, 0.8687, 0.4208], ["O", 0.173, 0.4728, 0.6909], ["Hf", 0.4584, 0.703, 0.4085], ["O", 0.9265, 0.479, 0.4354], ["O", 0.8879, 0.592, 0.3386], ["O", 0.0625, 0.4988, 0.3534], ["O", 0.6524, 0.3573, 0.6056], ["O", 0.5012, 0.1379, 0.5185], ["O", 0.4926, 0.2325, 0.671], ["Hf", 0.539, 0.6524, 0.2967], ["O", 0.4142, 0.7147, 0.3277], ["Hf", 0.5524, 0.2489, 0.3758], ["Hf", 0.1689, 0.5277, 0.5504], ["Hf", 0.0354, 0.7806, 0.3535], ["O", 0.9183, 0.9389, 0.4956], ["Hf", 0.2044, 0.821, 0.5432], ["O", 0.1897, 0.4949, 0.4777], ["O", 0.6327, 0.657, 0.6977], ["Hf", 0.7918, 0.9625, 0.2682], ["Hf", 0.9517, 0.2385, 0.5862], ["O", 0.3988, 0.8503, 0.521], ["O", 0.6596, 0.1624, 0.62], ["Hf", 0.8685, 0.4234, 0.3648], ["Hf", 0.3643, 0.6161, 0.7108], ["O", 0.642, 0.7965, 0.254], ["O", 0.4846, 0.9286, 0.6736], ["O", 0.6121, 0.5036, 0.5161], ["Hf", 0.0825, 0.0436, 0.2777], ["O", 0.0565, 0.9216, 0.405], ["O", 0.2457, 0.6955, 0.589], ["O", 0.8644, 0.5494, 0.5387], ["O", 0.8217, 0.8821, 0.5862], ["Hf", 0.4591, 0.9893, 0.47], ["O", 0.3812, 0.4554, 0.716], ["Hf", 0.6893, 0.7927, 0.7569], ["Hf", 0.4915, 0.1534, 0.5972], ["O", 0.0753, 0.7138, 0.4144], ["O", 0.1962, 0.7644, 0.3212], ["Hf", 0.1427, 0.5866, 0.4254], ["Hf", 0.3159, 0.3106, 0.3064], ["O", 0.6814, 0.4278, 0.3912], ["Hf", 0.4323, 0.8344, 0.601], ["O", 0.7597, 0.6854, 0.7774], ["Hf", 0.3508, 0.8859, 0.7263], ["O", 0.1193, 0.6488, 0.5038], ["O", 0.823, 0.6864, 0.4376], ["O", 0.5109, 0.7648, 0.7479], ["O", 0.7629, 0.1005, 0.2474], ["O", 0.6368, 0.5601, 0.2962], ["O", 0.0044, 0.4167, 0.5811], ["Hf", 0.655, 0.7468, 0.6278], ["O", 0.3676, 0.3794, 0.3796], ["Hf", 0.6757, 0.0398, 0.6668], ["O", 0.9853, 0.6752, 0.6982], ["O", 0.3038, 0.4789, 0.5726], ["Hf", 0.4935, 0.4031, 0.6729], ["O", 0.7016, 0.86, 0.4473], ["O", 0.8649, 0.1222, 0.6479], ["O", 0.032, 0.8066, 0.5155], ["Hf", 0.0523, 0.5465, 0.7042], ["Hf", 0.6847, 0.127, 0.3086], ["Hf", 0.3359, 0.1576, 0.4999], ["O", 0.6248, 0.925, 0.5924], ["O", 0.1908, 0.608, 0.2539], ["O", 0.8317, 0.9816, 0.7647], ["O", 0.8634, 0.2435, 0.3572], ["Hf", 0.9988, 0.9178, 0.5653], ["O", 0.1457, 0.3423, 0.311], ["O", 0.2802, 0.5368, 0.3891], ["Hf", 0.074, 0.8624, 0.6769], ["O", 0.9121, 0.8457, 0.7082], ["O", 0.3425, 0.9748, 0.3955], ["O", 0.6703, 0.4514, 0.7062], ["O", 0.6124, 0.783, 0.8319], ["Hf", 0.4819, 0.5414, 0.5345], ["O", 0.5011, 0.0101, 0.3043], ["O", 0.3722, 0.2146, 0.5737], ["O", 0.3699, 0.4982, 0.2817], ["Hf", 0.1903, 0.3179, 0.695], ["O", 0.8617, 0.7906, 0.3479], ["O", 0.5362, 0.5142, 0.6111], ["H", 0.5574, 0.4356, 0.2679], ["H", 0.497, 0.2885, 0.255], ["H", 0.1829, 0.7138, 0.2896], ["H", 0.2382, 0.6504, 0.2237], ["H", 0.3527, 0.7522, 0.9204], ["H", 0.8818, 0.0255, 0.794], ["H", 0.1282, 0.5405, 0.791], ["H", 0.6452, 0.7701, 0.8632]]}, "structure_after_r2scan": {"lattice_angstrom": [[12.271, 0.0, 0.0], [-6.135, 10.627, 0.0], [0.0, 0.0, 26.101]], "sites_fractional": [["Mo", 0.1506, 0.6169, 0.0727], ["Te", 0.821, 0.2885, 0.0038], ["Te", 0.8244, 0.2908, 0.1387], ["Mo", 0.3234, 0.9635, 0.074], ["Te", 0.9912, 0.6236, 0.0022], ["Te", 0.9886, 0.6219, 0.1421], ["Mo", 0.1531, 0.1199, 0.0716], ["Te", 0.8244, 0.7886, 0.004], ["Te", 0.8208, 0.7859, 0.1384], ["Mo", 0.3241, 0.4607, 0.0703], ["Te", 0.9904, 0.1227, 0.0014], ["Te", 0.9903, 0.1261, 0.14], ["Mo", 0.4955, 0.7877, 0.0721], ["Te", 0.1566, 0.4578, 0.0012], ["Te", 0.1566, 0.4526, 0.1405], ["Mo", 0.4954, 0.2895, 0.0713], ["Te", 0.1578, 0.9567, 0.0029], ["Te", 0.1546, 0.9579, 0.1428], ["Mo", 0.6516, 0.617, 0.0706], ["Te", 0.3242, 0.2891, 0.0037], ["Te", 0.3249, 0.2913, 0.1378], ["Mo", 0.8245, 0.9592, 0.0712], ["Te", 0.4907, 0.6235, 0.0009], ["Te", 0.4895, 0.6197, 0.1413], ["Mo", 0.6526, 0.1181, 0.0723], ["Te", 0.3224, 0.7916, 0.0082], ["Te", 0.3243, 0.7891, 0.1394], ["Mo", 0.8237, 0.4607, 0.0712], ["Te", 0.4894, 0.121, 0.0027], ["Te", 0.4926, 0.1259, 0.1428], ["Mo", 0.9946, 0.7893, 0.0722], ["Te", 0.6569, 0.4553, 0.0011], ["Te", 0.6576, 0.4567, 0.1409], ["Mo", 0.9932, 0.2902, 0.0702], ["Te", 0.6565, 0.9551, 0.0022], ["Te", 0.6581, 0.9542, 0.1409], ["Hf", 0.7218, 0.6031, 0.3643], ["Hf", 0.4238, 0.751, 0.8203], ["O", 0.0928, 0.2907, 0.5333], ["O", 0.2255, 0.9492, 0.716], ["O", 0.8804, 0.4224, 0.6809], ["O", 0.9381, 0.0696, 0.3137], ["Hf", 0.2829, 0.4081, 0.4385], ["O", 0.6392, 0.0227, 0.4882], ["O", 0.923, 0.9506, 0.2339], ["O", 0.3063, 0.2989, 0.6508], ["Hf", 0.9263, 0.0266, 0.6889], ["O", 0.72, 0.9004, 0.6832], ["O", 0.0642, 0.168, 0.7276], ["O", 0.6118, 0.1395, 0.4032], ["O", 0.0441, 0.533, 0.7739], ["O", 0.7041, 0.9892, 0.3392], ["O", 0.3398, 0.3512, 0.5051], ["Hf", 0.7129, 0.5249, 0.5748], ["Hf", 0.6946, 0.3099, 0.6774], ["O", 0.0436, 0.0059, 0.6395], ["O", 0.3655, 0.9688, 0.599], ["O", 0.2494, 0.7177, 0.7017], ["Hf", 0.3735, 0.874, 0.3494], ["Hf", 0.9387, 0.6454, 0.477], ["Hf", 0.796, 0.6459, 0.7079], ["O", 0.6815, 0.1661, 0.7183], ["O", 0.5162, 0.9011, 0.4066], ["Hf", 0.2234, 0.5322, 0.3135], ["O", 0.5958, 0.7326, 0.5484], ["Hf", 0.7081, 0.0359, 0.4149], ["O", 0.2995, 0.6018, 0.7846], ["O", 0.1034, 0.8492, 0.6029], ["O", 0.901, 0.0697, 0.4175], ["O", 0.693, 0.3002, 0.3208], ["O", 0.2749, 0.9766, 0.4948], ["O", 0.2098, 0.1935, 0.2485], ["Hf", 0.2399, 0.2904, 0.5779], ["O", 0.4335, 0.5878, 0.4649], ["O", 0.3038, 0.7453, 0.4159], ["Hf", 0.0299, 0.1435, 0.4827], ["O", 0.8694, 0.1139, 0.5303], ["O", 0.4612, 0.7093, 0.6417], ["O", 0.1415, 0.9491, 0.3159], ["O", 0.3862, 0.8806, 0.7959], ["Hf", 0.7213, 0.9273, 0.5259], ["O", 0.3816, 0.7187, 0.8918], ["O", 0.0965, 0.2663, 0.6279], ["O", 0.4179, 0.1943, 0.4332], ["O", 0.1299, 0.1033, 0.5433], ["O", 0.1548, 0.1613, 0.347], ["O", 0.4724, 0.3603, 0.2555], ["O", 0.5885, 0.6763, 0.3722], ["O", 0.7798, 0.672, 0.6261], ["O", 0.3867, 0.1995, 0.3344], ["Hf", 0.2374, 0.0765, 0.3864], ["Hf", 0.0078, 0.2193, 0.3596], ["O", 0.1898, 0.1462, 0.4493], ["O", 0.0936, 0.2878, 0.4276], ["Hf", 0.8678, 0.8736, 0.4208], ["O", 0.1694, 0.4783, 0.6898], ["Hf", 0.4569, 0.7106, 0.4088], ["O", 0.9217, 0.4836, 0.437], ["O", 0.8821, 0.5942, 0.3406], ["O", 0.0546, 0.497, 0.3549], ["O", 0.6511, 0.3603, 0.6039], ["O", 0.4978, 0.1458, 0.5191], ["O", 0.4905, 0.242, 0.6706], ["Hf", 0.5335, 0.6541, 0.2978], ["O", 0.4112, 0.7198, 0.3285], ["Hf", 0.5458, 0.2536, 0.3761], ["Hf", 0.1658, 0.5327, 0.5503], ["Hf", 0.03, 0.7833, 0.3541], ["O", 0.9152, 0.9442, 0.4956], ["Hf", 0.2027, 0.827, 0.5428], ["O", 0.1863, 0.5, 0.4778], ["O", 0.6322, 0.6618, 0.6964], ["Hf", 0.7849, 0.9658, 0.2675], ["Hf", 0.949, 0.2457, 0.5864], ["O", 0.3974, 0.8593, 0.5204], ["O", 0.6544, 0.1657, 0.6204], ["Hf", 0.8624, 0.4262, 0.3669], ["Hf", 0.3606, 0.6231, 0.7103], ["O", 0.6379, 0.7977, 0.2561], ["O", 0.4814, 0.9325, 0.6736], ["O", 0.6094, 0.5106, 0.5156], ["Hf", 0.0738, 0.0445, 0.2783], ["O", 0.0509, 0.9244, 0.4057], ["O", 0.245, 0.7012, 0.5882], ["O", 0.8619, 0.5546, 0.5392], ["O", 0.8198, 0.8892, 0.5863], ["Hf", 0.4587, 0.001, 0.469], ["O", 0.3782, 0.4639, 0.7165], ["Hf", 0.6899, 0.7975, 0.7564], ["Hf", 0.4875, 0.1604, 0.5973], ["O", 0.0704, 0.7177, 0.415], ["O", 0.1889, 0.7651, 0.3221], ["Hf", 0.1382, 0.5904, 0.4258], ["Hf", 0.3077, 0.3125, 0.306], ["O", 0.6754, 0.4309, 0.3935], ["Hf", 0.4304, 0.841, 0.6002], ["O", 0.7589, 0.689, 0.776], ["Hf", 0.3466, 0.8924, 0.7253], ["O", 0.1156, 0.6534, 0.5041], ["O", 0.8183, 0.6915, 0.4389], ["O", 0.5108, 0.7669, 0.7469], ["O", 0.7554, 0.1046, 0.248], ["O", 0.6294, 0.5598, 0.2986], ["O", 0.0036, 0.4248, 0.5836], ["Hf", 0.653, 0.7549, 0.6273], ["O", 0.3629, 0.3823, 0.3799], ["Hf", 0.6719, 0.0454, 0.6671], ["O", 0.9847, 0.6832, 0.6961], ["O", 0.3014, 0.4859, 0.5728], ["Hf", 0.4919, 0.4145, 0.6738], ["O", 0.6976, 0.8673, 0.4472], ["O", 0.8614, 0.1285, 0.6479], ["O", 0.0292, 0.8125, 0.5152], ["Hf", 0.0505, 0.5537, 0.7015], ["Hf", 0.6777, 0.1297, 0.3086], ["Hf", 0.3307, 0.1632, 0.5003], ["O", 0.623, 0.9303, 0.5926], ["O", 0.1813, 0.6088, 0.2549], ["O", 0.8313, 0.9876, 0.7641], ["O", 0.8516, 0.2399, 0.3623], ["Hf", 0.996, 0.9238, 0.5648], ["O", 0.1394, 0.3457, 0.3116], ["O", 0.2763, 0.5414, 0.3892], ["Hf", 0.0723, 0.8701, 0.676], ["O", 0.9082, 0.8509, 0.7067], ["O", 0.3349, 0.9764, 0.3956], ["O", 0.6679, 0.4576, 0.7051], ["O", 0.6145, 0.7906, 0.8307], ["Hf", 0.4793, 0.5486, 0.5343], ["O", 0.4946, 0.016, 0.306], ["O", 0.3668, 0.2191, 0.5743], ["O", 0.3632, 0.501, 0.2831], ["Hf", 0.1877, 0.3241, 0.6951], ["O", 0.8556, 0.7929, 0.3488], ["O", 0.5332, 0.518, 0.6104], ["H", 0.5511, 0.4374, 0.2684], ["H", 0.4888, 0.2914, 0.2523], ["H", 0.1758, 0.7164, 0.2899], ["H", 0.2169, 0.6425, 0.2218], ["H", 0.3471, 0.7303, 0.923], ["H", 0.8814, 0.0306, 0.7935], ["H", 0.1241, 0.5505, 0.7893], ["H", 0.6479, 0.7822, 0.8629]]}, "definitions": "The barrier for holes is the channel's valence edge less the insulator's, and that for electrons is the insulator's conduction edge less the channel's. By our own rule, the glass's valence edge passes over one filled level for every 20 anions, which in oxides usually puts it 0.2 to 0.7 eV under the highest, and with nitrogen can put it further. Its conduction edge passes over up to as many empty levels that are spread over fewer than ten atoms.", "run_times": ["r²SCAN and HSE06 on the channel in our DFT code, 2 runs (3 to 12 atoms): 17 to 235 s each on 16 vCPUs (AMD EPYC, Intel Xeon).", "melt, quench and vibrations of the glass with PET-MAD, 6 runs (99 atoms): 858 to 1,550 s each on 4 vCPUs (AMD EPYC, Intel Xeon).", "r²SCAN relaxation of the glass in our DFT code, 6 runs (99 atoms): 121 to 575 s each on 16 vCPUs (AMD EPYC, Intel Xeon).", "levels of the glass in our DFT code, once with HSE06 and twice with dielectric-dependent PBE0, 6 runs (99 atoms): 457 to 883 s each on 16 vCPUs (AMD EPYC, Intel Xeon).", "melt and quench of the film with PET-MAD, 16 runs (147 atoms): 1,958 to 2,576 s each on 4 vCPUs (AMD EPYC).", "relaxation of the sheet on the film with PET-MAD and D3, 16 runs (183 atoms): 486 to 861 s each on 4 vCPUs (AMD EPYC).", "r²SCAN+rVV10 relaxation of the stack in our DFT code, 16 runs (183 atoms): 149 to 481 s each on 16 vCPUs (AMD EPYC, Intel Xeon)."]}